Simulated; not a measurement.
{"formula": "BaAg2GeS4", "space_group": "I-42m", "property": "band gap", "method": {"name": "HSE06, without phonons or spin–orbit coupling, but for the values that name the coupling", "program": "dft", "known_error": "In our tests on 80 compounds of Cu or Ag, HSE06 missed the measured gap by 0.35 eV on average, and was usually too narrow."}, "notes": ["Coordinates of k are in the reciprocal axes of the conventional cell."], "values": {"band_gap_eV": 1.66, "gap_type": "indirect", "valence_top_at": "zone-boundary point k = (0, 0, 1)", "conduction_bottom_at": "Γ", "least_direct_gap_eV": 2.16, "least_direct_gap_at": "zone-boundary point k = (0, 0, 1)", "band_gap_with_spin_orbit_eV": 1.66}, "measured": ["The measured optical gap is 2.02 eV, at room temperature, by diffuse reflectance, on a polycrystalline sample, taken here to be of the form with space group I-42m (Chen et al., Dalton Transactions, 2018).", "A measured optical gap includes the effect of vibrations, which usually narrow it, by as much as 1 eV in the widest gaps. The exciton's binding lowers it too, and only some calculations include that. It can lie above a calculated one where the gap is indirect or forbidden, or where it is read from a Tauc plot, which depends on the kind of transition that is assumed.", "Measured: band gap 2.12 eV (tetragonal).", "Measured: band gap 2.02 eV (powder, UV-Vis-NIR diffuse reflectance).", "Measured: band gap 2.02 eV (tetragonal)."], "structure": {"cell": {"a": 6.829, "c": 8.135}, "sites": [["Ag", "4d", 0, 0.5, 0.25], ["Ba", "2a", 0, 0, 0], ["Ge", "2b", 0, 0, 0.5], ["S", "8i", 0.1889, 0.1889, 0.3447]], "relaxed_in": "r²SCAN", "starting_structure": "a measured one from the Crystallography Open Database"}, "ground_state": {"method": "r²SCAN", "program": "dft", "energy_above_hull_meV_per_atom": 0, "band_gap_eV": 1.04, "magnetic_order": "none"}, "notes_on_the_results": {"notes": ["Spin–orbit coupling doesn't change the gap in r²SCAN on this structure, and so is taken not to change HSE06's."]}, "run_times": {"this_property": ["HSE06 single point with band energies (8 atoms, 5×5×5 k-mesh, bands at 3 k-points): 54 s on 16 vCPUs (AMD EPYC).", "r²SCAN+SOC single point with band energies (8 atoms, 75 k-points, with a search for the band edges): 57 s on 16 vCPUs (Intel Xeon).", "Together these used 30 vCPU-minutes.", "Of these, the runs added for a study of the band edges with spin–orbit coupling used 15 vCPU-minutes."]}}